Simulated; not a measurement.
{"formula": "NaAu2", "space_group": "Fd-3m", "property": "surface energy and work function", "of": {"face": "(1 1 1)", "termination": "half a plane of Au, with Na at 0.57 Å beneath it as cut"}, "method": {"name": "r²SCAN on a slab", "program": "dft", "known_error": "In our r²SCAN tests, work functions were 0.2 eV too low on average and up to 0.7 (37 faces of 16 crystals), and five elements' mean surface energies within 21% of measurement; compounds' are untested."}, "notes": ["The surface stress is rough: in our test on one face of a metal, it went from 0.8 to 1.9 N/m with the mesh and the thickness.", "The cut leaves half of one plane on each side, and a face that ends in a whole plane can have very different values.", "The cut breaks 33.8 Na–Au (3.25 Å), 11.3 Au–Au (2.77 Å) and 11.3 Na–Na (3.40 Å) bonds per nm², for the two new faces together.", "The slab is bare and stoichiometric. A learned potential (PET-OMat) chose its cut and starting positions, from which r²SCAN relaxed it. A reconstruction may have been missed, and no other thickness was tried.", "The values leave out spin–orbit coupling."], "caution": "The crystal's structure or ground state is in some doubt; see the notes after the results.", "structure": {"origin_choice": 2, "cell": {"a": 7.846}, "sites": [["Na", "8a", 0.125, 0.125, 0.125], ["Au", "16d", 0.5, 0.5, 0.5]], "relaxed_in": "r²SCAN", "starting_structure": "a measured one from the Crystallography Open Database", "slab": {"atoms": 36, "thickness_A": 13.6, "surface_cell": {"a": 5.55, "b": 9.61, "gamma": 90.0}}}, "values": {"surface_energy_J_per_m2": 0.76, "work_function_eV": 3.48, "tensile_surface_stress_averaged_over_directions_N_per_m": 1.0, "outer_atoms_move_out_from_slab_middle_A": {"Au": 0.0}}, "ground_state": {"method": "r²SCAN", "program": "dft", "energy_above_hull_meV_per_atom": 0, "magnetic_order": "none"}, "notes_on_the_results": {"notes": ["Another cut of this face gives 0.77 J/m², as the mean of its two sides.", "The remaining notes are on the crystal's structure and ground state.", "Learned potentials relaxed some other structures of this formula and put them higher, and DFT didn't calculate them, so one may still be lower."]}, "run_times": {"this_property": ["The learned potential PET-OMat, first guess at the structure, which DFT may not use (6 atoms): 7 s on 4 vCPUs (Intel Xeon).", "The learned potential PET-OMat, screening and relaxations of candidate slabs, 3 runs (at most 112 atoms): from 35 s (1 face) to 1.8 min (7 faces) on 16 vCPUs, summing to 3.0 min.", "r²SCAN relaxation in a fixed cell, 7 runs (cell with vacuum, 4 steps): from 18 s (24 atoms, 49 k-points) to 90 s (36 atoms, 28 k-points) on 16 vCPUs, summing to 6.0 min.", "r²SCAN single point, 10 runs: from 8 s (18 atoms, 100 k-points, cell with vacuum) to 2.7 min (48 atoms, 49 k-points, cell with vacuum) on 16 vCPUs, summing to 12 min.", "r²SCAN single point, 3 runs (6 atoms): from 59 s (1,500 k-points) to 1.8 min (1,680 k-points) on 4 vCPUs (Intel Xeon), summing to 3.9 min.", "Together these used 5.9 vCPU-hours.", "These runs were for 7 cuts of its faces together."]}}